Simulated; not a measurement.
{"formula": "TaMo3B2C2", "space_group": "Amm2", "property": "relaxed structure and formation energy", "method": {"name": "r²SCAN", "program": "dft", "known_error": "On alloys and other crystals with few anions or none in our tests, it missed measured formation enthalpies by 0.05 eV per atom and volumes by 1.5% on average. Its competing phases and elements may have used any of our builds. Put on one zero, their energies agreed within 0.13 meV per atom in nine of ten, but about one magnetic run in fifty ended in another state."}, "notes": ["A learned potential took the relaxation's first steps, and DFT finished it. No distortion of lower symmetry was looked for, except any that an order of spins or orbitals brings, so the crystal may be unstable against one.", "The values with spin–orbit coupling rest on a further run, with no atom moved. All the others leave it out.", "The hull is built from a list of measured and predicted phases of these elements, in the same method. Most of those were relaxed by a learned potential and then loosely by DFT, which in a few left the potential's cell as it was.", "In our tests the cohesive energies of 22 transition metals missed by 0.4 eV per atom on average, and a compound carries its elements' errors in proportion.", "The states at the Fermi level are averaged over about 0.1 eV.", "A label such as Mo1 counts that element's sites, in the structure's order.", "Our list of phases has no other structure of this formula, so none was compared.", "The relaxed crystal is itself among the listed phases, one from the Materials Project."], "values": {"formation_energy_eV_per_atom": -0.465, "energy_above_hull_meV_per_atom": 34, "cohesive_energy_eV_per_atom": 7.02, "band_gap_eV": 0.0, "states_at_fermi_level_per_eV_per_atom": 0.25, "unenhanced_sommerfeld_coefficient_mJ_per_K2_per_mol_of_atoms": 0.59, "density_g_per_cm3": 10.15, "volume_Å3_per_atom": 10.53, "magnetic_order": "none", "formation_energy_with_spin_orbit_eV_per_atom": -0.462, "band_gap_with_spin_orbit_eV": 0.0, "states_at_fermi_level_with_spin_orbit_per_eV_per_atom": 0.25, "dimensions_of_bonding": 3, "is_polar": true, "nearest_neighbours_Å": {"B–B": 1.85, "Mo–C": 2.07, "Ta–C": 2.19}, "neighbours": {"Ta": "5 C (1 at 2.19 and 4 at 2.20 Å), 1 B at 2.70 Å, 8 Mo (4 at 2.98 and 4 at 3.20 Å) and 4 Ta (2 at 3.09 and 2 at 3.12 Å) [TaC₅B octahedron, uneven bonds, angles 86 to 94°]", "Mo1": "1 C at 2.07 Å, 6 B (4 at 2.32 and 2 at 2.36 Å) and 10 Mo at 2.90 to 3.12 Å", "Mo2": "1 C at 2.16 Å, 6 B (4 at 2.30 and 2 at 2.31 Å), 6 Mo (2 at 2.90, 2 at 3.09 and 2 at 3.12 Å) and 4 Ta at 2.98 Å", "Mo3": "5 C (1 at 2.19 and 4 at 2.20 Å), 1 B at 2.68 Å, 8 Mo (4 at 2.92, 2 at 3.09 and 2 at 3.12 Å) and 4 Ta at 3.20 Å [MoC₅B octahedron, uneven bonds, angles 86 to 94°]", "B1": "2 B at 1.85 Å (113° apart), 6 Mo (4 at 2.30 and 2 at 2.36 Å) and 1 Ta at 2.70 Å", "B2": "2 B at 1.85 Å (113° apart) and 7 Mo (2 at 2.31, 4 at 2.32 and 1 at 2.68 Å)", "C1": "5 Mo (1 at 2.07 and 4 at 2.20 Å) and 1 Ta at 2.19 Å", "C2": "2 Mo at 2.16 and 2.19 Å and 4 Ta at 2.20 Å"}, "lowest_mixture_of_other_formulas": [{"formula": "TaMoBC", "space_group": "Cmcm", "share_of_atoms": 0.5, "formation_energy_eV_per_atom": -0.657, "structure_is_from": "our own calculations"}, {"formula": "MoB", "space_group": "I4_1/amd", "share_of_atoms": 0.25, "formation_energy_eV_per_atom": -0.525, "structure_is_from": "the Materials Project"}, {"formula": "MoC", "space_group": "P-6m2", "share_of_atoms": 0.25, "formation_energy_eV_per_atom": -0.159, "structure_is_from": "the Materials Project"}], "energy_above_that_mixture_meV_per_atom": 34}, "structure": {"cell": {"a": 3.093, "b": 3.117, "c": 17.464}, "sites": [["Ta", "2a", 0, 0, 0], ["Mo", "2a", 0, 0, 0.244], ["Mo", "2b", 0.5, 0, 0.3847], ["Mo", "2b", 0.5, 0, 0.6336], ["B", "2a", 0, 0, 0.8452], ["B", "2b", 0.5, 0, 0.7871], ["C", "2a", 0, 0, 0.1256], ["C", "2b", 0.5, 0, 0.5084]], "relaxed_in": "r²SCAN", "before_relaxation": {"source": "a calculated one from the Materials Project", "space_group": "Amm2", "cell": {"a": 3.1, "b": 3.135, "c": 17.581}, "sites": [["Ta", "2a", 0, 0, 0], ["Mo", "2a", 0, 0, 0.2434], ["Mo", "2b", 0.5, 0, 0.3845], ["Mo", "2b", 0.5, 0, 0.6321], ["B", "2a", 0, 0, 0.8443], ["B", "2b", 0.5, 0, 0.7872], ["C", "2a", 0, 0, 0.1252], ["C", "2b", 0.5, 0, 0.5076]]}}, "notes_on_the_results": {"notes": ["Through its 5 C, Ta shares edges with 4 Ta and 4 Mo, and corners with 4 Ta (Ta–C–Ta 172°) and 5 Mo. Through its 1 C, Mo1 shares corners with 1 Ta and 4 Mo (Mo–C–Mo 86°). Through its 1 C, Mo2 shares corners with 4 Ta and 1 Mo (Mo–C–Mo 180°). Through its 5 C, Mo3 shares edges with 4 Ta and 4 Mo, and corners with 9 Mo (Mo–C–Mo 86 to 180°). That count leaves out B.", "The formation energy is relative to bcc Ta, bcc Mo, α-rhombohedral B and graphite.", "No lower state came from starting with parallel or opposed spins."]}, "run_times": {"relaxation_and_ground_state": ["r²SCAN single point, 12 runs: from 7 s (8 atoms, 120 k-points, spin-polarised) to 2.5 min (16 atoms, 240 k-points, spin-polarised, light settings) on 4 vCPUs, summing to 8.3 min.", "r²SCAN relaxation (8 atoms, 480 k-points, 5 steps): 70 s on 4 vCPUs (AMD EPYC 7R43).", "r²SCAN single point with band energies (8 atoms, 640 k-points, bands at 418 k-points): 44 s on 4 vCPUs (Intel Xeon Platinum 8259CL).", "r²SCAN single point with density of states (8 atoms, 270 k-points, 2,160-point k-mesh for the density of states): 26 s on 4 vCPUs (Intel Xeon Platinum 8488C).", "r²SCAN+SOC single point with density of states (8 atoms, 270 k-points, 2,160-point k-mesh for the density of states): 46 s on 4 vCPUs (AMD EPYC 9R45).", "Together these used 46 vCPU-minutes."]}}